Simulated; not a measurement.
{"formula": "CsVOF4", "space_group": "Pnma", "property": "refractive index and optical absorption", "method": {"name": "r²SCAN by independent particles, moved to HSE06's gap, without excitons, local fields, phonons or spin–orbit coupling", "program": "dft", "known_error": "In our tests on 54 crystals with direct gaps over 1.2 eV, it missed the refractive index measured below the gap by 3% on average, while Abbe numbers were about a quarter too high, and absorption near the edge was often only half the measured."}, "notes": ["The onsets share the error of HSE06's gap. In our tests on 35 oxides of early transition metals to which it gave over 4 eV, HSE06's gap was always wider than the measured one, mostly an edge of absorption, by 1.0 eV on average.", "Coordinates of k are in the reciprocal axes of the conventional cell.", "The remaining notes are on the crystal's structure and ground state.", "In a chromate or an alkali metal's vanadate, the gap in r²SCAN can be too wide, as four were by 15 to 23% in our tests."], "caution": "The crystal's structure or ground state is in some doubt; see the notes after the results.", "structure": {"cell": {"a": 5.556, "b": 6.275, "c": 13.956}, "sites": [["Cs", "4c", 0.0087, 0.25, 0.1288], ["V", "4c", 0.5256, 0.25, 0.8564], ["O", "4c", 0.2597, 0.25, 0.5798], ["F", "4c", 0.1565, 0.25, 0.7646], ["F", "4c", 0.2934, 0.25, 0.9455], ["F", "8d", 0.0219, 0.0318, 0.3372]], "relaxed_in": "r²SCAN", "starting_structure": "a measured one from the Crystallography Open Database"}, "values": {"refractive_index_at_long_wavelengths": 1.63, "electronic_permittivity": 2.66, "refractive_index_at_589_nm": 1.65, "refractive_index_at_589_nm_by_polarisation": {"along a": 1.7, "along b": 1.61, "along c": 1.65}, "birefringence_at_long_wavelengths": 0.081, "birefringence_at_589_nm": 0.087, "abbe_number": 39, "onset_of_direct_absorption_at_1_per_μm_eV": 5.51, "onset_above_band_gap_eV": 0.0, "onset_of_direct_absorption_at_10_per_μm_eV": 6.3, "direct_absorption_at_589_nm_per_μm": 0, "efficiency_of_an_ideal_solar_cell_0.5_μm_thick_by_direct_absorption_percent": 0.0}, "ground_state": {"method": "r²SCAN", "program": "dft", "energy_above_hull_meV_per_atom": 0, "magnetic_order": "none"}, "notes_on_the_results": {"notes": ["Every transition is moved up by 1.58 eV, which makes the least direct gap 5.51 eV, as in HSE06. That is also its band gap.", "The transition across r²SCAN's least direct gap, at a point near k = (0, 0.4, 0), is weak: its Kane energy 2|p|²/m is 0.01 eV, as a mean over polarisations (0.00 along a, 0.03 along b and 0.00 along c). Several states lie at each end, and the Kane energy is summed over those at one end. The first transition at that point whose mean Kane energy is 1 eV or more lies 0.96 eV higher.", "The polarisations' onsets lie close together: their spread, from where one reaches 1 per μm to where all do, is 0.02 eV.", "Up to 13 eV, the mean ε₂, smoothed, has 6 peaks, of which the lowest in energy and the most prominent are 0.28 at 5.6 eV, 5.3 at 6.7 eV, 3.6 at 9.1 eV and 4.4 at 10.1 eV.", "The remaining notes are on the crystal's structure and ground state.", "The crystal's relaxation moved far from the starting structure."]}, "run_times": {"this_property": ["HSE06 single point with band energies (28 atoms, 18 k-points, bands at 7 k-points): 45 s on 16 vCPUs (AMD EPYC).", "r²SCAN single point with independent-particle optics, 2 runs (28 atoms, 40 k-points): 57 s (1 k-point for the optics, 73 empty bands) and 23 min (117 empty bands) on 4 vCPUs (AMD EPYC).", "Together these used 1.8 vCPU-hours."]}}